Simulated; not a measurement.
{"formula": "Ba2V3O9", "space_group": "P2_1", "property": "vacancy", "of": {"defect": "V vacancy", "charge": 0}, "method": {"name": "r²SCAN+U (U = 1 eV on V) supercell, relaxed in a fixed cell", "program": "dft"}, "notes": ["Only the neutral defect was calculated, though in a crystal with a gap a charged one may cost less.", "An element's sites are numbered in the order in which the structure lists them.", "The remaining notes are on the crystal's structure and ground state.", "r²SCAN+U can choose the wrong magnetic order, or give one to a crystal that really has none.", "A U can give moments to a compound with one d electron that really has none, as it does the metal SrVO₃, and VO₂, whose ions really pair."], "caution": "The crystal's structure or ground state is in some doubt; see the notes after the results.", "structure": {"cell": {"a": 8.344, "b": 5.884, "c": 9.366, "beta": 114.53}, "sites": [["Ba", "2a", 0.2045, 0, 0.0903], ["Ba", "2a", 0.2039, 0.5315, 0.7326], ["V", "2a", 0.0834, 0.5012, 0.3088], ["V", "2a", 0.4862, 0.5062, 0.183], ["V", "2a", 0.4771, 0.2289, 0.4909], ["O", "2a", 0.0095, 0.7384, 0.2003], ["O", "2a", 0.018, 0.2817, 0.1809], ["O", "2a", 0.0165, 0.9643, 0.5718], ["O", "2a", 0.2771, 0.5128, 0.0491], ["O", "2a", 0.3224, 0.5056, 0.425], ["O", "2a", 0.3397, 0.0113, 0.4253], ["O", "2a", 0.3788, 0.9902, 0.9074], ["O", "2a", 0.4818, 0.7605, 0.7019], ["O", "2a", 0.4738, 0.2537, 0.7018]], "relaxed_in": "r²SCAN+U (U = 1 eV on V)", "starting_structure": "a measured one from the Crystallography Open Database"}, "values": {"formation_energy_with_its_atom_put_in_its_element_eV": null, "element_as": null, "change_of_net_moment_muB": null}, "ground_state": {"method": "r²SCAN+U", "program": "dft", "energy_above_hull_meV_per_atom": 0, "magnetic_order": "antiferromagnetic"}, "notes_on_the_results": {"notes": ["Its energy isn't settled. With the atom put back, the supercell doesn't return to the crystal's state, but stays 0.33 eV above it. In a supercell of 84 atoms that repeats every 10.2 Å, the calculation gave 6.21 eV for the vacancy on V3, against V's fitted energy. Relaxed again without the vacancy, the supercell stays 0.33 eV above the undistorted crystal, so the vacancy is set against the undistorted one, with only 0.05 eV taken off for that. The cell's net moment changed by 1.00 μB. A lone vacancy's energy in this crystal may be very different, so nothing here counts as a value. A learned potential (PET-OMat) gave DFT its first guess. Three further starting structures for DFT, on one of the sites, had a new bond or two between the vacancy's anions. Those gave no clearly lower form.", "The remaining notes are on the crystal's structure and ground state.", "In rougher runs, whose k-points may differ, another magnetic order lies only 2.5 meV per magnetic atom above the one that is given, and has a gap in r²SCAN+U that is about 0.4 eV narrower."]}, "run_times": {"this_property": ["The learned potential PET-OMat, relaxations of a supercell with a vacancy (83 atoms, 3 defect positions): 5.8 min on 16 vCPUs (AMD EPYC).", "r²SCAN+U relaxation in a fixed cell, 13 runs (8 k-points, spin-polarised): from 3.3 min (83 atoms, 15 steps) to 23 min (83 atoms, 26 steps) on 16 vCPUs (AMD EPYC), summing to 1.9 h.", "r²SCAN+U single point, 5 runs (spin-polarised): from 25 s (28 atoms, 24 k-points) to 4.0 min (84 atoms, 18 k-points) on 16 vCPUs (AMD EPYC), summing to 11 min.", "Together these used 35 vCPU-hours.", "Its runs, timed or not, include those on the perfect crystal, but not any shared ones behind its element's energy."]}}